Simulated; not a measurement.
{"material": "amorphous Ge₁₃Te₈₇", "family": "selector and phase-change alloys", "design": {"base": "Te", "second": "Ge", "second_percent": 13, "third": null, "third_percent": 0, "fourth": null, "fourth_percent": 0}, "nominal_atomic_percent": {"Ge": 13.0, "Te": 87.0}, "method": "One cell of this glass, which learned potentials quenched from the melt and DFT then relaxed. One cell's values scatter about the glass's. The melts were cooled under a load, which was chosen to bring six trial glasses near their measured densities. So fast a quench leaves more disorder than a real glass has, and the composition may really crystallise or unmix. The cells were relaxed in r²SCAN+rVV10 at one k-point, without spin, first by VASP and then more tightly by our DFT code, which moved this cell's atoms by up to 0.21 Å. The density, the neighbours, the spectrum and HSE06's levels are our DFT code's, of the cells as it left them. The moduli, the formation energy and any dielectric constant are VASP's, of the cells as VASP had left them. A cell counts as relaxed if no force is over 0.15 eV/Å. A learned potential proposes how the ions follow a strain or a field, and directions in which it slides are pinned. That can leave one cell's modulus a fifth too high. The moduli are Voigt's averages, an upper bound. Neighbours are counted within 0.4 Å of the sum of their covalent radii but not across four-membered rings, and their means are over the atoms. The mean bond length averages each kind of bond's median. The formation energy is from the elements' crystals and molecules, whose runs had their own cutoff and k-meshes, with no correction. The electrons' responses are plain r²SCAN's. The spectrum is our DFT code's, of independent electrons on a 2×2×2 mesh, with the empty bands raised by HSE06's shift. Tauc's line is fitted where α is 100,000 to 400,000 per cm. The index is at 1550 nm, from that spectrum alone. The index leaves out the defects' absorption, below the Tauc gap or under 0.25 eV in r²SCAN. A nearly gapless cell's index can be a fifth from the others'. In plain r²SCAN this cell's gap is 0.48 eV at Γ, but 0.39 eV on the spectrum's mesh, so a gap at Γ overstates its band gap.", "check_against_measurements": {"summary": "Against measurements on chalcogenide films and glasses, this method's mean error, and its root-mean-square error in a change, were: density 3% low and 4% (32 cases, and 1 with no value); Young's modulus 14% low and 20% (32 cases); index 7% high and 11% (18 cases); dielectric constant κ 4% high and 24% (8 cases, and 2 with no value); Tauc gap 22% low and 29% (27 cases). Over amorphous materials of all sorts, they were 1% high and 2% for 50 bond lengths, and 1% high and 13% for 53 coordination numbers. Between like materials the Tauc gap did no better than predicting no change. There were too few cases to judge dielectric constant κ. No formation energy or thermal conductivity was compared. The check didn't have our DFT code's relaxation, spectra and levels, so the errors with those are untested.", "properties": {"density": {"bar": "met", "least_change_taken_as_resolved": "10%"}, "Young's modulus": {"bar": "missed, with an error in a change of 20%, against a bar of 13% and 44% for predicting no change", "least_change_taken_as_resolved": "22%"}, "refractive index": {"bar": "missed, with an error in a change of 11%, against a bar of 3.5% and 22% for predicting no change", "least_change_taken_as_resolved": "13%"}, "mean bond length": {"bar": "missed, with an error in a change of 2.7% among films, against a bar of 2% and 22% for predicting no change", "least_change_taken_as_resolved": "4%"}, "mean coordination number": {"bar": "missed, with an error in a change of 13% (15% among films), against a bar of 10% and 69% for predicting no change", "least_change_taken_as_resolved": "17%"}}, "failed": {"Tauc gap, between like materials": "an error in a change of 29%, against a bar of 9% and 24% for predicting no change"}}, "atoms_in_the_cell": {"Ge": 13, "Te": 87}, "density_g_per_cm3": 5.577, "youngs_modulus_gpa": null, "mean_coordination": 2.36, "mean_bond_length_angstrom": 2.751, "formation_energy_ev_per_atom": 0.087, "static_dielectric_constant": 33.319, "refractive_index": 4.886, "tauc_gap_ev": 0.558, "bulk_modulus_gpa": null, "shear_modulus_gpa": null, "electronic_dielectric_constant": 21.076, "hse06_gap_between_levels_at_gamma_ev": 0.759, "failures": [], "structure_from_the_learned_potential": {"cubic_cell_side_angstrom": 15.224, "positions_angstrom": {"Ge": [[2.661, 3.607, 0.381], [11.466, 13.466, 9.47], [1.161, 14.664, 6.093], [11.649, 10.047, 10.86], [11.006, 11.045, 6.858], [3.392, 9.431, 1.896], [15.116, 9.207, 0.264], [6.054, 5.281, 1.473], [4.152, 12.599, 4.93], [12.12, 11.275, 15.187], [13.614, 0.836, 4.015], [8.983, 5.854, 3.938], [0.998, 8.467, 4.454]], "Te": [[14.746, 14.825, 10.395], [10.516, 9.633, 3.374], [3.649, 8.473, 4.56], [7.457, 3.109, 0.999], [1.337, 3.964, 10.102], [2.571, 14.413, 3.921], [5.547, 0.485, 1.277], [2.054, 13.239, 8.043], [2.35, 12.712, 11.771], [12.628, 9.133, 5.269], [13.124, 6.953, 9.532], [13.537, 3.228, 0.184], [11.976, 3.124, 6.584], [5.283, 6.203, 14.395], [8.722, 5.556, 12.284], [12.34, 0.697, 9.456], [9.283, 13.161, 8.064], [9.411, 1.912, 8.142], [0.282, 6.194, 3.411], [3.032, 10.216, 10.708], [4.059, 13.197, 0.864], [1.922, 14.863, 14.343], [10.359, 2.514, 13.018], [14.893, 8.579, 12.93], [9.629, 4.832, 9.728], [13.817, 14.275, 5.845], [4.038, 4.451, 2.896], [0.246, 2.659, 4.184], [8.048, 3.422, 4.242], [11.5, 1.148, 0.055], [15.154, 5.515, 6.408], [9.283, 13.947, 2.947], [8.152, 8.245, 11.82], [5.287, 8.936, 0.068], [9.968, 15.088, 6.143], [1.204, 1.924, 6.892], [11.319, 2.063, 4.077], [6.009, 3.659, 10.267], [12.654, 8.817, 1.027], [2.823, 4.985, 6.914], [2.52, 8.73, 12.971], [9.462, 10.811, 15.04], [4.509, 6.032, 10.692], [5.355, 11.535, 2.818], [7.544, 0.802, 10.11], [14.208, 10.45, 10.351], [0.049, 2.944, 12.352], [8.987, 0.104, 12.342], [3.703, 7.527, 7.353], [7.013, 8.765, 5.99], [6.376, 7.78, 9.708], [1.277, 1.417, 1.274], [7.575, 11.412, 10.392], [11.555, 8.625, 12.982], [6.73, 15.16, 3.681], [13.301, 11.992, 8.191], [9.956, 6.151, 0.371], [0.118, 8.264, 6.911], [12.045, 5.863, 5.909], [6.03, 13.379, 6.61], [12.049, 5.118, 14.006], [10.299, 9.255, 8.73], [0.802, 4.941, 14.165], [5.437, 11.329, 8.543], [2.583, 1.149, 9.549], [14.791, 10.525, 3.617], [12.32, 4.323, 10.036], [6.317, 12.336, 12.715], [11.346, 5.755, 2.881], [8.527, 13.349, 0.308], [8.529, 10.871, 4.957], [6.36, 3.239, 13.593], [7.445, 7.288, 2.395], [14.751, 13.235, 14.156], [2.678, 11.025, 6.445], [0.527, 6.685, 10.345], [10.856, 12.373, 11.741], [13.743, 14.729, 1.778], [13.322, 15.176, 12.856], [12.102, 12.503, 2.514], [5.686, 4.472, 5.26], [4.828, 2.195, 8.243], [9.112, 6.961, 6.309], [4.707, 14.159, 11.44], [1.543, 7.3, 1.051], [1.356, 11.268, 1.212], [3.788, 2.184, 13.635]]}}, "structure_relaxed_by_dft": {"cubic_cell_side_angstrom": 15.307, "positions_angstrom": {"Ge": [[2.774, 3.782, 0.507], [11.341, 13.493, 9.571], [1.267, 14.832, 6.071], [11.558, 10.228, 11.428], [10.717, 10.728, 7.21], [3.48, 9.693, 1.98], [0.285, 9.27, 15.033], [6.011, 5.517, 1.702], [4.181, 12.667, 4.912], [12.13, 11.638, 0.304], [13.881, 0.742, 3.799], [8.984, 6.094, 4.047], [0.946, 8.471, 4.306]], "Te": [[14.661, 14.659, 10.634], [10.423, 9.751, 3.344], [3.595, 8.585, 4.534], [7.591, 3.453, 1.196], [1.14, 3.773, 10.18], [2.821, 14.688, 4.005], [5.821, 0.592, 1.265], [2.099, 13.381, 8.027], [2.321, 12.558, 12.024], [12.582, 9.319, 5.137], [12.752, 7.427, 9.488], [13.469, 2.902, 0.317], [12.025, 2.912, 6.309], [5.153, 6.32, 14.671], [9.291, 5.159, 12.776], [12.395, 0.562, 9.549], [9.275, 13.066, 7.988], [9.512, 1.793, 8.149], [0.251, 6.181, 3.351], [2.713, 10.274, 10.437], [4.206, 13.543, 0.723], [2.615, 0.138, 14.289], [10.73, 2.277, 12.675], [15.142, 8.055, 12.481], [9.349, 4.489, 9.549], [14.049, 14.304, 5.708], [4.13, 4.441, 3.166], [0.346, 2.63, 4.104], [8.15, 3.624, 4.355], [10.966, 1.803, 0.11], [0.056, 5.685, 6.512], [9.268, 14.074, 3.038], [8.095, 7.866, 12.611], [5.23, 9.048, 0.072], [10.228, 14.864, 6.033], [1.114, 2.013, 6.837], [11.46, 1.78, 3.831], [5.998, 3.344, 10.358], [13.035, 9.161, 0.77], [2.895, 5.2, 7.176], [2.583, 8.493, 12.511], [9.58, 11.196, 15.015], [4.53, 5.689, 10.976], [5.327, 11.667, 2.714], [7.708, 0.574, 9.962], [14.023, 10.246, 10.385], [15.148, 2.924, 12.473], [8.751, 0.193, 12.548], [3.78, 7.74, 7.479], [7.221, 9.061, 6.285], [6.42, 7.598, 10.411], [1.672, 1.414, 1.345], [7.396, 11.401, 10.424], [11.404, 8.599, 13.535], [6.775, 0.004, 3.744], [13.037, 11.903, 8.274], [10.261, 5.747, 0.118], [0.117, 8.4, 6.787], [12.087, 5.676, 5.837], [6.17, 13.291, 6.534], [12.923, 5.515, 14.669], [10.101, 9.213, 9.441], [0.847, 4.895, 14.26], [5.333, 11.509, 8.65], [2.428, 1.15, 9.593], [14.684, 10.435, 3.364], [12.072, 4.629, 9.225], [6.52, 12.987, 12.672], [11.417, 5.774, 3.112], [8.559, 13.691, 0.318], [8.532, 11.159, 4.821], [6.807, 3.51, 13.768], [7.396, 7.542, 2.575], [14.032, 12.254, 13.923], [2.555, 11.162, 6.323], [0.169, 6.613, 9.927], [10.673, 12.636, 11.936], [14.398, 14.733, 1.591], [14.123, 14.958, 13.338], [12.368, 12.928, 2.563], [5.766, 4.562, 5.461], [4.65, 2.193, 8.257], [9.243, 7.22, 6.416], [4.415, 14.217, 11.366], [1.492, 7.294, 0.993], [1.481, 11.296, 1.068], [3.98, 2.571, 13.701]]}}, "structure_as_vasp_had_left_it": {"cubic_cell_side_angstrom": 15.309, "positions_angstrom": {"Ge": [[2.81, 3.758, 0.516], [11.356, 13.524, 9.609], [1.283, 14.79, 6.032], [11.616, 10.243, 11.444], [10.728, 10.76, 7.236], [3.532, 9.722, 1.986], [0.312, 9.249, 15.033], [6.029, 5.497, 1.693], [4.219, 12.629, 4.882], [12.135, 11.627, 0.306], [13.871, 0.731, 3.797], [9.023, 6.11, 4.015], [0.951, 8.444, 4.299]], "Te": [[14.676, 14.675, 10.62], [10.44, 9.773, 3.367], [3.605, 8.552, 4.496], [7.626, 3.439, 1.202], [1.158, 3.726, 10.192], [2.792, 14.589, 3.926], [5.846, 0.624, 1.239], [2.124, 13.345, 7.994], [2.294, 12.6, 11.998], [12.589, 9.325, 5.181], [12.765, 7.462, 9.494], [13.441, 2.946, 0.282], [12.003, 2.901, 6.301], [5.146, 6.256, 14.656], [9.225, 5.247, 12.755], [12.406, 0.592, 9.561], [9.254, 13.097, 8.066], [9.475, 1.824, 8.141], [0.238, 6.143, 3.384], [2.722, 10.301, 10.444], [4.214, 13.575, 0.682], [2.547, 0.074, 14.341], [10.715, 2.351, 12.654], [15.166, 8.032, 12.453], [9.253, 4.601, 9.591], [14.045, 14.301, 5.714], [4.149, 4.431, 3.168], [0.327, 2.632, 4.097], [8.181, 3.633, 4.336], [10.949, 1.77, 0.069], [0.046, 5.677, 6.546], [9.271, 14.083, 3.031], [7.983, 7.906, 12.584], [5.225, 9.006, 0.044], [10.178, 14.909, 6.112], [1.164, 1.975, 6.812], [11.453, 1.778, 3.821], [5.933, 3.423, 10.405], [13.053, 9.152, 0.789], [2.899, 5.15, 7.151], [2.6, 8.544, 12.55], [9.577, 11.148, 15.044], [4.409, 5.731, 10.998], [5.392, 11.625, 2.708], [7.647, 0.658, 9.971], [14.083, 10.262, 10.397], [15.156, 2.904, 12.499], [8.826, 0.222, 12.485], [3.805, 7.688, 7.46], [7.224, 9.06, 6.277], [6.279, 7.663, 10.405], [1.632, 1.421, 1.388], [7.413, 11.386, 10.435], [11.458, 8.605, 13.547], [6.776, 0.014, 3.732], [13.052, 11.938, 8.303], [10.208, 5.823, 0.156], [0.149, 8.399, 6.797], [12.073, 5.674, 5.853], [6.176, 13.313, 6.529], [12.787, 5.489, 14.517], [10.142, 9.204, 9.464], [0.835, 4.876, 14.33], [5.351, 11.507, 8.646], [2.473, 1.122, 9.553], [14.685, 10.421, 3.361], [11.968, 4.698, 9.227], [6.498, 12.903, 12.719], [11.459, 5.796, 3.085], [8.576, 13.66, 0.324], [8.548, 11.184, 4.851], [6.818, 3.51, 13.757], [7.42, 7.542, 2.532], [14.065, 12.271, 13.957], [2.609, 11.108, 6.303], [0.18, 6.571, 9.921], [10.701, 12.643, 11.97], [14.37, 14.734, 1.58], [14.134, 14.98, 13.331], [12.365, 12.908, 2.577], [5.812, 4.605, 5.453], [4.705, 2.216, 8.253], [9.259, 7.219, 6.401], [4.458, 14.204, 11.396], [1.477, 7.256, 1.016], [1.494, 11.287, 1.087], [4.013, 2.475, 13.755]]}}, "notes_on_the_results": {"why_null": "Values of youngs_modulus_gpa, bulk_modulus_gpa and shear_modulus_gpa that aren't known to be sound are left out."}, "run_times": ["melt and quench on a learned NEP in LAMMPS, and an anneal on PET-MAD-S 1.6, 6 runs (100 atoms): 631 to 762 s each on 4 vCPUs (AMD EPYC, Intel Xeon).", "r²SCAN+rVV10 relaxation in our DFT code, 6 runs (100 atoms): 152 to 336 s each on 8 vCPUs (Intel Xeon).", "r²SCAN optical spectrum and HSE06 levels in our DFT code, 6 runs (100 atoms): 133 to 472 s each on 16 vCPUs (AMD EPYC, Intel Xeon)."]}